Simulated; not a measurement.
{"material": "amorphous SiO₂/largely crystalline HfO₂ with an oxide layer of 50% In and 50% Nb, at 10.9×10¹⁴ cations/cm²", "family": "thinner and thicker dipole layers between amorphous silica and largely crystalline hafnia", "design": {"dopant": "Nb", "codopant": "In", "share": 50, "cations": 12}, "added_cations_1e14_per_cm2": {"In": 5.44, "Nb": 5.44}, "method": "Learned potentials made this structure. NEP89 quenched the two films, and PET-MAD relaxed them, and then, with every mass set to 25 u, melted the middle of the stack at 5000 K, held it at 3200 K for 4.5 ps, cooled it to 1400 K in 9 ps and then to 100 K, and relaxed it. r²SCAN at 500 eV (PAW, Γ point, dipole correction) then relaxed it for up to 12 steps, towards 0.12 eV/Å. Atoms tagged 0 stayed where the potentials put them, and those tagged 2 moved as one body. The undoped stacks' and crystalline oxides' values were calculated beforehand in the DFT code, with the same PAW files. A threshold shift is the vacuum step of a blank, which is the same stack with a layer of HfO₂, less this stack's. The blank's layer has as many cations as this one. What HSE06 adds to the blank is taken from a blank with eight. No cell was tested for whether bonds still join the silica to the hafnia.", "check_against_measurements": "At this dose the method failed its check. With La, Al and Y, mean shifts from the blank were 0.37 V off, where predicting no shift gives 0.29, though the three came out in the measured order. From the stack with no layer, which wasn't the check's zero, they were 0.20 V off. The measured values were interpolated or scaled from other doses, and the other elements and quantities are unchecked at this one. No measured shift was compared for In. No measured shift was compared for Nb.", "limits": "There is no silicon channel, gate metal or fixed charge, and the layer was put at the interface by hand. The potentials have no explicit long-range electrostatics. PET-MAD's energies favour large dipoles more than r²SCAN's do, so it probably exaggerates differences between layers. The slab's free faces can set its gap. The melt's height is fixed by an assumed volume for each oxide, which the added thickness mostly repeats.", "note": "This is one small glass. Its step scatters from glass to glass by 0.6 to 1.2 V, depending on the layer, so only the mean of many is a prediction. A state's shares are as the DFT code divides it among the atoms, and another division would give other shares.", "zero_of_the_shifts": "The blank only adds HfO₂ to HfO₂, which should shift nothing, yet its vacuum step lies 0.41 ± 0.05 V from that of the stack with no layer, for an unknown cause. So the zero of these shifts is unsure by about that much, and those from the blank were mostly more negative than the measured ones. This layer's mean shift is negative from the blank and positive from the stack with no layer, so the calculation doesn't show which way it moves a threshold.", "threshold_shift_of_all_cells_V": {"mean": -0.185, "standard_error": 0.071, "cells": 127, "mean_from_the_stack_with_no_layer": 0.226}, "r2SCAN": {"vacuum_step_hafnia_less_silica_eV": -1.706, "slab_gap_eV": 3.027, "highest_filled_state_shares": {"O": 0.95, "Si": 0.01, "Hf": 0.02, "Nb": 0.01, "In": 0.01}, "lowest_empty_state_shares": {"O": 0.29, "Si": 0.03, "Hf": 0.01, "Nb": 0.65, "In": 0.03}, "threshold_shift_V": -0.276, "largest_force_left_eV_per_angstrom": 0.097, "dopants": {"In": {"effective_coordination_number": 4.84, "oxygen_bond_angstrom": 2.135, "share_of_its_oxygens_on_Si": 0.3, "share_of_its_oxygens_on_Hf": 0.7}, "Nb": {"effective_coordination_number": 4.62, "oxygen_bond_angstrom": 1.929, "share_of_its_oxygens_on_Si": 0.25, "share_of_its_oxygens_on_Hf": 0.68}}, "Si_O_Si_bridges": 40, "oxygens_on_one_Si": 16, "O_O_bonds": 0}, "structure_from_the_learned_potentials": {"cell_angstrom": [10.5, 10.5, 31.0], "elements": "O O O O Si O Si O O O O O Si O O Si Si Si O Si Si O O O Si O Si O O Si O O O Si O O O O O Si Si O O Si O O O O O Si Si O O O O O O Si Si O Si O O O Si Si O O Si O O Si O O Hf Hf O O O O O O O O O Hf Hf O Hf O Hf Hf Hf Hf O O Hf O Hf O O O O O O O O Hf Hf O Hf Hf Hf O O O Hf O O O O O O Hf O Hf O O O O O O Hf Hf O O O Hf O O O O Hf Hf O O O O O O O O Nb O O In O O O Nb O O Nb In In O O Nb O In O O O Nb Nb In In O O O", "tags": "101100001101111010111001000011101101111100010001011101000000111001010010112112121122211212111222212212111212222211222221211211111212212111122212111111111111111111111111111111111111", "positions_angstrom": [[5.444, 7.196, 10.206], [8.443, 6.073, 7.919], [10.432, 4.791, 14.306], [5.223, 9.098, 12.164], [9.724, 2.888, 8.4], [2.887, 0.908, 8.104], [4.263, 3.494, 7.072], [10.034, 6.24, 5.909], [0.686, 9.409, 10.211], [10.05, 0.363, 12.308], [4.219, 4.968, 6.405], [9.215, 6.516, 10.46], [3.518, 1.752, 9.335], [3.386, 8.678, 10.17], [9.851, 7.22, 19.981], [7.697, 0.242, 5.93], [10.133, 1.072, 13.793], [8.454, 5.959, 6.285], [7.283, 2.229, 11.615], [0.339, 3.797, 13.05], [2.908, 5.466, 12.324], [3.634, 6.554, 8.267], [2.22, 6.694, 6.103], [9.608, 3.577, 11.982], [1.938, 1.7, 7.018], [7.77, 4.581, 5.695], [6.352, 8.117, 6.189], [4.83, 7.526, 6.045], [3.133, 6.012, 10.785], [6.14, 8.443, 10.968], [7.785, 4.385, 10.154], [3.028, 2.708, 6.316], [8.916, 8.815, 9.067], [8.813, 5.389, 9.364], [8.655, 2.882, 7.212], [9.13, 2.128, 9.725], [1.846, 9.575, 12.484], [4.312, 4.79, 12.897], [2.415, 1.379, 10.544], [8.448, 3.055, 10.927], [7.491, 9.409, 8.573], [9.236, 10.458, 5.486], [0.541, 7.594, 8.004], [9.552, 6.139, 14.566], [6.641, 9.567, 5.457], [3.904, 3.24, 8.664], [10.012, 4.357, 9.035], [6.665, 9.593, 9.954], [6.643, 8.289, 7.772], [3.836, 7.122, 9.824], [8.847, 7.205, 11.877], [0.077, 10.297, 14.813], [7.672, 0.173, 7.564], [7.401, 7.931, 11.857], [0.144, 10.117, 7.771], [0.609, 8.67, 5.602], [5.844, 3.1, 6.901], [0.024, 8.908, 8.852], [0.727, 7.261, 6.403], [7.322, 1.73, 5.378], [0.719, 4.138, 18.355], [0.656, 2.318, 13.688], [10.104, 5.318, 18.006], [1.306, 0.767, 5.846], [0.179, 10.134, 6.141], [0.359, 9.565, 11.785], [0.671, 2.4, 7.819], [8.751, 6.234, 13.145], [3.73, 6.478, 6.67], [7.495, 7.1, 5.643], [4.692, 0.874, 10.053], [7.357, 3.101, 6.284], [7.469, 5.529, 21.36], [7.451, 0.239, 19.392], [7.354, 7.154, 25.194], [1.162, 3.691, 21.607], [10.028, 8.256, 12.214], [8.502, 1.905, 25.622], [0.43, 2.664, 17.815], [8.828, 3.656, 23.809], [4.931, 1.937, 21.909], [2.433, 0.259, 20.053], [3.251, 5.401, 25.62], [0.854, 3.652, 23.616], [0.815, 8.904, 25.575], [0.818, 0.172, 21.498], [8.99, 5.307, 19.99], [8.503, 8.903, 25.622], [6.505, 3.608, 21.488], [6.102, 3.657, 23.61], [3.531, 8.893, 20.327], [5.852, 8.815, 14.204], [0.923, 7.236, 21.453], [7.354, 3.655, 25.196], [3.257, 8.908, 25.619], [6.061, 8.906, 25.564], [4.693, 8.907, 24.089], [5.864, 8.827, 16.415], [9.945, 8.905, 24.1], [3.256, 1.905, 25.618], [2.156, 5.522, 21.393], [3.573, 3.655, 23.801], [7.389, 1.809, 21.767], [6.013, 2.988, 14.535], [5.026, 5.3, 21.985], [3.578, 7.155, 23.809], [10.366, 1.946, 21.942], [4.693, 1.907, 24.089], [7.357, 0.154, 25.196], [0.812, 1.906, 25.577], [9.945, 1.906, 24.101], [2.107, 3.653, 25.199], [6.476, 0.129, 21.459], [2.656, 3.278, 20.034], [8.826, 7.158, 23.804], [6.057, 5.406, 25.566], [2.107, 7.155, 25.2], [6.104, 7.153, 23.608], [0.856, 7.158, 23.615], [1.98, 7.67, 19.622], [3.577, 0.158, 23.802], [2.184, 8.884, 21.809], [3.872, 8.82, 14.83], [2.112, 0.154, 25.201], [5.006, 0.195, 19.962], [6.09, 7.054, 21.535], [8.024, 3.436, 19.892], [10.039, 0.14, 19.783], [2.344, 1.816, 22.003], [0.809, 5.409, 25.568], [8.308, 0.034, 16.594], [8.499, 5.408, 25.619], [4.69, 5.404, 24.091], [7.234, 1.641, 15.642], [6.061, 1.908, 25.563], [4.956, 8.944, 21.941], [10.177, 5.386, 21.936], [6.883, 6.683, 16.832], [7.426, 8.747, 21.131], [8.83, 0.155, 23.81], [0.855, 0.154, 23.62], [6.104, 0.154, 23.61], [8.823, 8.992, 19.613], [9.941, 5.408, 24.095], [8.726, 1.613, 14.344], [4.127, 9.237, 18.216], [4.736, 6.602, 17.497], [10.151, 8.988, 21.898], [3.591, 4.597, 15.579], [2.542, 6.673, 13.28], [5.666, 6.736, 14.887], [4.653, 7.132, 20.126], [9.305, 9.193, 15.813], [7.896, 8.585, 14.795], [4.015, 0.857, 12.719], [6.645, 3.85, 18.222], [7.471, 5.809, 18.61], [9.858, 8.532, 17.562], [2.12, 7.844, 16.493], [5.054, 4.796, 14.732], [8.519, 6.163, 15.808], [7.281, 8.431, 18.33], [6.05, 10.029, 18.147], [1.867, 8.253, 14.257], [9.217, 1.866, 18.845], [0.107, 3.935, 19.92], [6.227, 4.766, 16.443], [3.441, 10.394, 11.278], [5.234, 3.662, 19.778], [5.842, 1.724, 12.847], [2.068, 5.088, 18.309], [7.962, 2.571, 17.291], [6.288, 0.252, 14.349], [3.543, 1.749, 20.581], [4.0, 8.043, 16.708], [0.846, 7.028, 17.951], [3.618, 5.291, 19.858], [5.79, 0.99, 17.122], [1.674, 4.373, 12.324], [10.46, 7.503, 14.879]]}, "structure_after_r2SCAN": {"cell_angstrom": [10.5, 10.5, 31.0], "elements": "O O O O Si O Si O O O O O Si O O Si Si Si O Si Si O O O Si O Si O O Si O O O Si O O O O O Si Si O O Si O O O O O Si Si O O O O O O Si Si O Si O O O Si Si O O Si O O Si O O Hf Hf O O O O O O O O O Hf Hf O Hf O Hf Hf Hf Hf O O Hf O Hf O O O O O O O O Hf Hf O Hf Hf Hf O O O Hf O O O O O O Hf O Hf O O O O O O Hf Hf O O O Hf O O O O Hf Hf O O O O O O O O Nb O O In O O O Nb O O Nb In In O O Nb O In O O O Nb Nb In In O O O", "tags": "101100001101111010111001000011101101111100010001011101000000111001010010112112121122211212111222212212111212222211222221211211111212212111122212111111111111111111111111111111111111", "positions_angstrom": [[5.464, 7.178, 10.166], [8.443, 6.073, 7.919], [10.58, 4.735, 14.146], [5.153, 9.134, 12.031], [9.724, 2.888, 8.4], [2.887, 0.908, 8.104], [4.263, 3.494, 7.072], [10.034, 6.24, 5.909], [0.736, 9.359, 10.189], [10.104, 0.383, 12.181], [4.219, 4.968, 6.405], [9.099, 6.544, 10.422], [3.519, 1.754, 9.335], [3.394, 8.676, 10.106], [9.913, 7.104, 19.666], [7.697, 0.242, 5.93], [10.237, 1.058, 13.674], [8.454, 5.959, 6.285], [7.319, 2.174, 11.582], [0.44, 3.72, 12.904], [2.988, 5.335, 12.197], [3.634, 6.554, 8.267], [2.22, 6.694, 6.103], [9.655, 3.524, 11.908], [1.938, 1.7, 7.018], [7.77, 4.581, 5.695], [6.352, 8.117, 6.189], [4.83, 7.526, 6.045], [3.141, 6.017, 10.719], [6.117, 8.443, 10.915], [7.782, 4.339, 10.132], [3.028, 2.708, 6.316], [8.918, 8.835, 9.086], [8.788, 5.367, 9.351], [8.655, 2.882, 7.212], [9.147, 2.09, 9.693], [1.834, 9.477, 12.433], [4.4, 4.605, 12.641], [2.416, 1.362, 10.529], [8.467, 3.008, 10.89], [7.491, 9.409, 8.573], [9.236, 10.458, 5.486], [0.541, 7.594, 8.004], [9.65, 6.034, 14.431], [6.641, 9.567, 5.457], [3.904, 3.24, 8.664], [10.012, 4.357, 9.035], [6.684, 9.604, 9.957], [6.643, 8.289, 7.772], [3.852, 7.124, 9.787], [8.781, 7.198, 11.856], [0.137, 10.26, 14.651], [7.672, 0.173, 7.564], [7.304, 7.927, 11.943], [0.144, 10.117, 7.771], [0.609, 8.67, 5.602], [5.844, 3.1, 6.901], [0.024, 8.908, 8.852], [0.727, 7.261, 6.403], [7.322, 1.73, 5.378], [0.78, 4.026, 17.996], [0.803, 2.262, 13.558], [10.162, 5.22, 17.707], [1.306, 0.767, 5.846], [0.179, 10.134, 6.141], [0.346, 9.535, 11.737], [0.671, 2.4, 7.819], [8.785, 6.154, 13.05], [3.73, 6.478, 6.67], [7.495, 7.1, 5.643], [4.703, 0.909, 10.083], [7.357, 3.101, 6.284], [7.515, 5.439, 21.04], [7.548, 0.159, 19.133], [7.376, 7.064, 24.832], [1.206, 3.58, 21.247], [9.933, 8.286, 12.161], [8.524, 1.814, 25.26], [0.496, 2.566, 17.422], [8.85, 3.565, 23.447], [4.965, 1.856, 21.564], [2.515, 0.176, 19.706], [3.274, 5.31, 25.258], [0.876, 3.561, 23.254], [0.837, 8.813, 25.213], [0.893, 0.103, 21.137], [9.044, 5.201, 19.663], [8.526, 8.812, 25.26], [6.548, 3.527, 21.151], [6.125, 3.566, 23.248], [3.584, 8.811, 20.016], [5.975, 8.712, 13.996], [0.982, 7.133, 21.102], [7.377, 3.564, 24.834], [3.28, 8.818, 25.257], [6.084, 8.815, 25.202], [4.716, 8.816, 23.727], [5.913, 8.78, 16.165], [9.968, 8.814, 23.738], [3.279, 1.814, 25.256], [2.195, 5.429, 21.036], [3.596, 3.564, 23.439], [7.429, 1.74, 21.476], [6.022, 2.879, 14.33], [5.056, 5.206, 21.617], [3.6, 7.065, 23.447], [10.403, 1.856, 21.593], [4.716, 1.816, 23.727], [7.379, 0.063, 24.834], [0.835, 1.816, 25.215], [9.967, 1.815, 23.739], [2.129, 3.563, 24.837], [6.534, 0.062, 21.138], [2.695, 3.198, 19.686], [8.849, 7.067, 23.442], [6.079, 5.315, 25.204], [2.129, 7.064, 24.838], [6.126, 7.063, 23.246], [0.878, 7.067, 23.253], [2.05, 7.573, 19.303], [3.599, 0.067, 23.44], [2.209, 8.805, 21.479], [3.983, 8.701, 14.586], [2.134, 0.064, 24.839], [5.089, 0.136, 19.641], [6.156, 6.97, 21.178], [8.06, 3.346, 19.583], [10.142, 0.082, 19.434], [2.395, 1.738, 21.643], [0.832, 5.318, 25.206], [8.388, -0.008, 16.398], [8.522, 5.317, 25.257], [4.713, 5.314, 23.729], [7.298, 1.61, 15.379], [6.083, 1.817, 25.201], [4.992, 8.859, 21.595], [10.219, 5.268, 21.577], [7.003, 6.654, 16.532], [7.466, 8.65, 20.834], [8.852, 0.064, 23.448], [0.878, 0.063, 23.258], [6.127, 0.063, 23.247], [8.933, 8.922, 19.381], [9.963, 5.317, 23.733], [8.853, 1.65, 14.196], [4.218, 9.167, 17.953], [4.823, 6.523, 17.202], [10.167, 8.922, 21.491], [3.666, 4.563, 15.341], [2.681, 6.468, 13.266], [5.813, 6.65, 14.6], [4.696, 7.047, 19.8], [9.405, 9.144, 15.679], [7.958, 8.369, 14.823], [3.933, 0.779, 12.756], [6.687, 3.792, 17.92], [7.511, 5.747, 18.331], [9.988, 8.487, 17.372], [2.192, 7.81, 16.261], [5.132, 4.724, 14.498], [8.648, 5.961, 15.672], [7.384, 8.365, 18.047], [6.144, 9.962, 17.876], [1.953, 8.109, 14.092], [9.294, 1.797, 18.51], [0.146, 3.78, 19.556], [6.316, 4.713, 16.15], [3.419, 10.357, 11.266], [5.254, 3.531, 19.444], [5.773, 1.621, 12.649], [2.124, 4.986, 17.967], [8.036, 2.536, 17.0], [6.465, 0.145, 14.084], [3.613, 1.681, 20.212], [4.077, 7.977, 16.461], [0.918, 6.906, 17.645], [3.678, 5.202, 19.519], [5.878, 0.925, 16.866], [1.74, 4.275, 12.118], [10.534, 7.408, 14.731]]}, "run_times": ["melt and quench of 2 cells with the learned potential PET-MAD, 64 runs (180 atoms): 2,372 to 5,645 s each on 4 vCPUs (AMD EPYC, Intel Xeon).", "r²SCAN relaxation, 128 runs (180 atoms): 135 to 1,018 s each on 16 vCPUs (AMD EPYC, Intel Xeon).", "HSE06 single point, 4 runs (180 atoms): 771 to 895 s each on 16 vCPUs (AMD EPYC)."]}